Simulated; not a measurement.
{"formula": "Rh2TiAl", "space_group": "I4/mmm", "property": "Bader charges", "method": {"name": "r²SCAN, with Bader's analysis of the density", "program": "our DFT code", "known_error": "In our tests on over 100 crystals, our DFT code's and VASP's mean charges of an element differed by 0.01 e in the median, and by about 0.3 e at most, in perchlorates, where our DFT code's match a calculation with all the electrons."}, "notes": ["A Bader charge is not an oxidation state: in a salt it's usually smaller, and in an alloy it also counts how the atoms share the space.", "Our own script averages the atoms' charges, and gives any maximum of the density on a bond between two like atoms of a non-metal or metalloid to those atoms.", "Electrons between the atoms, as in an electride, count as an atom's unless the density has a maximum there."], "structure": {"cell": {"a": 4.134, "c": 6.566}, "sites": [["Rh", "4d", 0, 0.5, 0.25], ["Ti", "2a", 0, 0, 0], ["Al", "2b", 0, 0, 0.5]], "relaxed_in": "r²SCAN", "starting_structure": "a calculated one from the Open Quantum Materials Database"}, "values": {"mean_charges_e": {"Rh": -1.66, "Ti": 1.53, "Al": 1.78}, "mean_basin_volumes_Å3": {"Rh": 20.4, "Ti": 9.0, "Al": 6.4}}, "ground_state": {"method": "r²SCAN", "program": "our DFT code", "energy_above_hull_meV_per_atom": 0, "magnetic_order": "none"}, "run_times": {"this_property": ["Our DFT code, r²SCAN single point with Bader charges (4 atoms, 16×16×16 k-mesh): 22 s on 4 vCPUs (AMD EPYC)."]}}